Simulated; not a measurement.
{"property": "binding energies and charge levels of a defect pair", "host": "orthorhombic Si₂N₂O", "formula": "Si2N2O", "space_group": "Cmc2_1", "defect": "Al on a site of Si next to an interstitial H", "symbol": "Al_Si–H_i", "method": "The defects' values and the gaps are calculated by DFT, and not measured. The main ones are the hybrid HSE06's, with PBE0's and r²SCAN's beside them where those were obtained. The program is the DFT code, a plane-wave PAW code, at 420 eV, with one mean-value k-point in each supercell. In every functional the cell is held at r²SCAN's lattice, and the host's sites and the distances between them are r²SCAN's. At each charge r²SCAN relaxed many starts in the small cell (sites, bonds made or broken, spins and random moves), and the best of those in the main cell. HSE06 then relaxed the best few at the charges that might be stable, with further starts where a carrier might settle on one atom. PBE0, whose gap is wider, relaxed HSE06's lowest states again. Charged cells have Kumagai and Oba's correction (Phys. Rev. B 89, 195205), by our own code, with the static permittivity. Band edges are the perfect crystal's in the same functional, a hybrid's from a coarse mesh plus r²SCAN's change to a fine one, and they aren't shifted to the measured gap. As a check of the size, r²SCAN's lowest structures were relaxed again in the large cell. There is no spin–orbit coupling, dispersion term or vibrational energy. Each run's spin is collinear and fixed. Open shells with no net spin were tried only on dangling bonds in a covalent crystal, or where some moments had turned over by themselves. Holes on separate anions were mostly tried only with parallel spins, so their net spin is undecided.", "known_error": "Against 60 measured levels of pairs, most of them in Si and none a deep one in an oxide, this method's HSE06 missed by 0.09 eV on average and by at most 0.42, so close levels or spins may be in the wrong order, and 14 of the 60 came out metastable or at or beyond a band's edge. Against 18 measured binding energies HSE06 missed by 0.21 eV on average and by at most 0.74, nearly always binding too strongly. Other functionals' values weren't checked against measurements. Levels in wide-gap oxides and nitrides are probably less sure, since they move with the share of exact exchange. The large cell moved about 95% of r²SCAN's levels and bindings by 0.09 eV or less, though it tends to move a layered host's further. Searching 61 defects again, with three times the random moves, found a lower state in HSE06 for 5 of them, by 0.2 to 0.5 eV, and at 7 of 183 stable charges.", "definitions": "The two parts are nearest neighbours of their kinds of site, and an interstitial lies beside its partner or on an atom beside it. A binding energy is the separate parts' energy less the pair's, so it's positive where they attract. At a fixed charge the parts share it in the cheapest way that their counted states allow, which may leave a hole (h⁺) or an electron (e⁻) to the crystal. At a given Fermi level each has its own stable charge, and electrons come and go at that level. A neutral defect is the lowest of its neutral state and its charged ones with their carriers given to the crystal, at the band's edge or self-trapped. Each charge has the lowest sites, shape and spin that were found for it, so a level may join states on unlike sites. Levels are thermodynamic. Stable charges, structures and unlabelled values are HSE06's. A level at or just beyond an edge is of a localised state, and may lie inside the real gap, above all where HSE06's is too narrow. Another functional's values are for the same charges, from its own valence band, and may lie outside its own gap. They're left out where no such state was obtained in it, or its lowest isn't counted. A state isn't counted if a carrier has over 30% of its weight spread on the far half of the atoms, so shallow, hydrogen-like levels are missing, and such a donor or acceptor shows as charged across the gap. Nor is one in which the host breaks down at an extreme charge, by joining its anions with more holes than the parts bring or by further atoms leaving their sites, though most that have a milder charge's shape do count, as do most pairs with v_O at +2. Such states weren't searched in full. A state's energy is its cell's less the perfect cell's, with its electrons exchanged at the valence band's top and no reservoir for its atoms. Its nearest atoms are in Å from its middle. An atom's moment is the spin in its share of the cell, which can be a neighbour's dangling bond's. A small v is a vacancy.", "notes_with_values_in_HSE06_unless_they_name_another_method": ["Some of these results are doubtful; see the notes after them."], "band_gap_eV": {"HSE06": 6.61, "PBE0": 7.36, "r2SCAN": 5.61}, "binding_energies": {"at_fixed_charge": [{"reaction": "Al_Si(0) + H_i(+1) → Al_Si–H_i(+1)", "binding_eV": {"HSE06": 0.5, "PBE0": 0.49}}, {"reaction": "Al_Si(-1) + H_i(+1) → Al_Si–H_i(0)", "binding_eV": {"HSE06": 1.24, "PBE0": 1.24, "r2SCAN": 1.22, "r2SCAN_in_the_large_cell": 1.23}}, {"reaction": "Al_Si(-1) + H_i(-1) → Al_Si–H_i(-2)", "binding_eV": {"HSE06": -0.63, "PBE0": -0.63, "r2SCAN": -0.65, "r2SCAN_in_the_large_cell": -0.68}}], "by_fermi_level_in_HSE06": [{"fermi_level": "the valence band's top", "reaction": "Al_Si(+1) + H_i(+1) + e⁻ → Al_Si–H_i(+1)", "binding_eV": {"HSE06": 0.44}}, {"fermi_level": "mid-gap", "reaction": "Al_Si(-1) + H_i(+1) → Al_Si–H_i(0)", "binding_eV": {"HSE06": 1.24}}, {"fermi_level": "the conduction band's bottom", "reaction": "Al_Si(-1) + H_i(-1) → Al_Si–H_i(-2)", "binding_eV": {"HSE06": -0.63}}], "between_neutral_defects_in_HSE06": {"binding_eV": {"HSE06": 4.87}, "with_their_carriers_in_the_crystal": []}}, "stable_charges_in_HSE06": [1, 0, -2], "charge_transition_levels": [{"transition": "(+1/0)", "above_valence_band_eV": {"HSE06": 0.04, "PBE0": 0.42}, "below_conduction_band_in_HSE06_eV": 6.57}, {"transition": "(0/-2)", "above_valence_band_eV": {"HSE06": 4.75, "PBE0": 5.15, "r2SCAN": 4.04, "r2SCAN_in_the_large_cell": 4.05}, "below_conduction_band_in_HSE06_eV": 1.85}], "levels_of_metastable_charges_between": [{"transition": "(0/-1)", "above_valence_band_eV": {"HSE06": 5.63, "r2SCAN": 4.78}, "below_conduction_band_in_HSE06_eV": 0.98}, {"transition": "(-1/-2)", "above_valence_band_eV": {"HSE06": 3.88, "r2SCAN": 3.3}, "below_conduction_band_in_HSE06_eV": 2.72}], "parts_alone": {"Al_Si": {"stable_charges_in_HSE06": [1, 0, -1], "charge_transition_levels": [{"transition": "(+1/0)", "above_valence_band_eV": {"HSE06": 0.05, "PBE0": 0.43}, "below_conduction_band_in_HSE06_eV": 6.55}, {"transition": "(0/-1)", "above_valence_band_eV": {"HSE06": 0.78, "PBE0": 1.16, "r2SCAN": 0.36, "r2SCAN_in_the_large_cell": 0.36}, "below_conduction_band_in_HSE06_eV": 5.83}]}, "H_i": {"stable_charges_in_HSE06": [1, -1], "charge_transition_levels": [{"transition": "(+1/-1)", "above_valence_band_eV": {"HSE06": 3.82, "PBE0": 4.21, "r2SCAN": 3.11, "r2SCAN_in_the_large_cell": 3.1}, "below_conduction_band_in_HSE06_eV": 2.78}], "levels_of_metastable_charges_between": [{"transition": "(+1/0)", "above_valence_band_eV": {"HSE06": 4.41, "r2SCAN": 3.59}, "below_conduction_band_in_HSE06_eV": 2.19}, {"transition": "(0/-1)", "above_valence_band_eV": {"HSE06": 3.23, "r2SCAN": 2.62}, "below_conduction_band_in_HSE06_eV": 3.38}]}}, "states": [{"method": "HSE06", "charge": 2, "stable_for_fermi_levels_eV": null, "net_spin_μB": 2, "structure": "One Al lies on a 4-fold site of Si, with 1 O at 1.69 Å and 3 N at 1.77 to 1.93 Å. One H lies between the sites, with 1 N at 1.03 Å. Those two atoms are 2.34 Å apart. Its largest moments, in μB, are 0.76 on N and 0.68 on N.", "energy_eV": {"HSE06": 83.21}, "of_which_Kumagai_Oba_correction_eV": 1.001}, {"method": "HSE06", "charge": 1, "stable_for_fermi_levels_eV": [0.0, 0.04], "net_spin_μB": 1, "structure": "One Al lies on a 4-fold site of Si, with 1 O at 1.68 Å and 3 N at 1.78 to 1.93 Å. One H lies between the sites, with 1 N at 1.03 Å. Those two atoms are 2.32 Å apart. Its largest moments, in μB, are 0.76 on N.", "energy_eV": {"HSE06": 82.514}, "of_which_Kumagai_Oba_correction_eV": 0.262, "nearest_atoms": ["Al -0.34 1.09 -0.20", "H 0.34 -1.09 0.20", "N -0.57 -0.70 0.49", "O 1.31 1.37 -0.04", "N -1.45 2.25 0.55", "N -0.84 0.78 -1.99", "Si -0.36 -0.71 2.27", "Si -1.70 -1.87 -0.26", "O 1.21 -1.01 2.44"], "next_state_found": {"method": "HSE06", "higher_by_eV": {"HSE06": 0.11}, "net_spin_μB": 1, "structure": "One Al lies on a 4-fold site of Si, with 1 O at 1.68 Å and 3 N at 1.78 to 1.94 Å. One H lies between the sites, with 1 N at 1.03 Å. Those two atoms are 2.29 Å apart. Its largest moments, in μB, are 0.78 on N."}}, {"method": "HSE06", "charge": 0, "stable_for_fermi_levels_eV": [0.04, 4.75], "net_spin_μB": 0, "structure": "One Al lies on a 4-fold site of Si, with 1 O at 1.70 Å and 3 N at 1.80 to 1.97 Å. One H lies between the sites, with 1 N at 1.03 Å. Those two atoms are 2.32 Å apart.", "energy_eV": {"HSE06": 82.556}, "of_which_Kumagai_Oba_correction_eV": 0, "nearest_atoms": ["Al -0.33 1.09 -0.24", "H 0.33 -1.09 0.24", "N -0.58 -0.70 0.53", "O 1.31 1.34 0.13", "N -1.43 2.24 0.60", "N -0.76 0.80 -1.97", "Si -0.36 -0.71 2.30", "Si -1.70 -1.87 -0.23"], "next_state_found": {"method": "HSE06", "higher_by_eV": {"HSE06": 0.23}, "net_spin_μB": 0, "structure": "One H lies between the sites, with 1 N at 1.03 Å. One Al lies on a 4-fold site of Si, with 1 O at 1.68 Å and 3 N at 1.80 to 1.96 Å. Those two atoms are 2.24 Å apart."}}, {"method": "HSE06", "charge": -1, "stable_for_fermi_levels_eV": null, "net_spin_μB": 1, "structure": "One Al lies on a 4-fold site of Si, with 1 O at 1.72 Å and 3 N at 1.83 to 1.84 Å. One H lies between the sites, with 3 O at 2.39 to 2.82 Å, 2 N at 2.46 to 2.55 Å and 1 Si at 2.84 Å. Those two atoms are 3.29 Å apart. Its largest moments, in μB, are 0.84 on H.", "energy_eV": {"HSE06": 88.181}, "of_which_Kumagai_Oba_correction_eV": 0.252}, {"method": "HSE06", "charge": -2, "stable_for_fermi_levels_eV": [4.75, 6.61], "net_spin_μB": 0, "structure": "One H lies between the sites, with 1 Si at 1.56 Å. One Al lies on a 4-fold site of Si, with 1 O at 1.71 Å and 3 N at 1.84 to 1.85 Å. Those two atoms are 2.61 Å apart.", "energy_eV": {"HSE06": 92.063}, "of_which_Kumagai_Oba_correction_eV": 0.99, "nearest_atoms": ["H -0.87 0.23 0.94", "Al 0.87 -0.23 -0.94", "Si -1.90 1.30 1.43", "O -0.73 -0.82 -1.05", "N 1.95 -1.48 -0.13", "N 1.40 -0.01 -2.69", "N 1.23 1.40 -0.14", "O -0.54 2.10 2.02", "Si 0.91 1.51 1.53", "N -2.51 1.32 -0.23", "N -2.69 -0.02 2.34", "Si -2.19 -0.22 -0.96"], "next_state_found": {"method": "HSE06", "higher_by_eV": {"HSE06": 0.04}, "net_spin_μB": 0, "structure": "One Al lies on a 4-fold site of Si, with 1 O at 1.76 Å, 3 N at 1.86 to 1.90 Å and 1 H at 1.93 Å. One H lies between the sites, with 1 Si at 1.60 Å and 1 Al at 1.93 Å. Those two atoms are 1.93 Å apart."}}], "search": {"charges_tried": [-4, -3, -2, -1, 0, 1, 2], "r2SCAN_relaxations_in_the_small_cell": 497, "r2SCAN_relaxations_in_the_main_cell": 50, "HSE06_relaxations": 26}, "host_crystal": {"lattice": "relaxed in r²SCAN", "primitive_cell_Å": ["0.0000 0.0000 4.8561", "4.4422 2.7507 0.0000", "-4.4422 2.7507 0.0000"], "atoms_Å": ["Si -2.8714 3.5795 4.8557", "Si 2.8714 1.9219 2.4276", "Si 2.8714 3.5795 4.8557", "Si -2.8714 1.9219 2.4276", "O 0.0000 1.1598 0.2482", "O 0.0000 4.3416 2.6763", "N -2.5025 3.4336 3.1812", "N 2.5025 2.0679 0.7531", "N 2.5025 3.4336 3.1812", "N -2.5025 2.0679 0.7531"], "static_permittivity_in_r2SCAN_xx_yy_zz": [5.3, 6.1, 6.4], "supercells": {"small": {"atoms": 80, "nearest_image_Å": 10.4}, "main": {"atoms": 160, "nearest_image_Å": 13.5, "matrix": [[-2, 2, 1], [-2, -2, -1], [0, -2, 1]], "k_point": [0.23, 0.27, -0.25]}, "large": {"atoms": 320, "nearest_image_Å": 17.2}}}, "notes_on_the_results": {"notes_with_values_in_HSE06_unless_they_name_another_method": ["H_i(-3) has a state in which atoms of the host have left their sites to take the further electrons, which isn't counted. It would lie under the more positive charges for a Fermi level above 6.51 eV."]}, "run_times": ["search of many r²SCAN relaxations, four at a time, in the small cell, 10 runs (80 to 81 atoms): 738 to 1,917 s each on 16 vCPUs (AMD EPYC, Intel Xeon).", "r²SCAN relaxation, in the main cell, 51 runs: 28 to 205 s each on 8 vCPUs (AMD EPYC, Intel Xeon).", "HSE06 band edges, in the primitive cell (10 atoms): 25 s on 32 vCPUs (AMD EPYC).", "r²SCAN band edges, in the primitive cell, 2 runs (10 atoms): 5 to 22 s each on 32 vCPUs (AMD EPYC).", "HSE06 relaxation, in the main cell, 27 runs: 6 to 21 s each on one H100.", "r²SCAN relaxation, in the large cell, 4 runs: 4 to 8 s each on one H100.", "PBE0 relaxation, in the main cell, 4 runs: 5 to 10 s each on one H100.", "PBE0 band edges, in the primitive cell (10 atoms): 18 s on 32 vCPUs (AMD EPYC)."]}